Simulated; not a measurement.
{"formula": "LaAgSb2", "space_group": "P4/nmm", "property": "surface energy and work function", "of": {"face": "(0 0 1)", "terminations": ["2 Sb, with La at 2.62 Å beneath it as cut", "La, with Sb at 1.02 Å beneath it as cut"]}, "method": {"name": "r²SCAN+rVV10 on a slab", "program": "dft", "known_error": "In our r²SCAN tests, work functions were 0.2 eV too low on average and up to 0.7 (37 faces of 16 crystals), and five elements' mean surface energies within 21% of measurement; compounds' are untested."}, "notes": ["The surface stress is rough: in our test on one face of a metal, it went from 0.8 to 1.9 N/m with the mesh and the thickness.", "The cut breaks 20.8 La–Sb (3.42 Å) bonds per nm², for the two new faces together.", "The slab's two sides differ, so its energy and stress are their means, and any pair of numbers is in the order of the terminations.", "The slab is bare and stoichiometric. A learned potential (PET-OMat) chose its cut and starting positions, from which r²SCAN+rVV10 relaxed it, with its middle held. A reconstruction may have been missed, and no other thickness was tried.", "The values leave out spin–orbit coupling."], "values": {"mean_surface_energy_J_per_m2": 1.26, "work_function_eV": [5.42, 2.6], "mean_tensile_surface_stress_averaged_over_directions_N_per_m": -0.2, "outer_atoms_move_out_from_slab_middle_A": [{"Sb": -0.03}, {"La": -0.31}]}, "structure": {"origin_choice": 2, "cell": {"a": 4.388, "c": 10.976}, "sites": [["La", "2c", 0.25, 0.25, 0.2612], ["Ag", "2a", 0.75, 0.25, 0], ["Sb", "2b", 0.75, 0.25, 0.5], ["Sb", "2c", 0.25, 0.25, 0.832]], "relaxed_in": "r²SCAN+rVV10", "starting_structure": "a calculated one from the Materials Project", "slab": {"atoms": 8, "thickness_A": 11.0, "surface_cell": {"a": 4.39, "b": 4.39, "gamma": 90.0}}}, "ground_state": {"method": "r²SCAN+rVV10", "program": "dft", "energy_above_hull_meV_per_atom": 0, "magnetic_order": "none"}, "notes_on_the_results": {"notes": ["Another cut of this face gives 1.07 J/m²."]}, "run_times": {"this_property": ["The learned potential PET-OMat, first guess at the structure, which DFT may not use (8 atoms): 11 s on 4 vCPUs (AMD EPYC).", "The learned potential PET-OMat, screening and relaxations of candidate slabs, 4 runs (at most 112 atoms): from 18 s (1 face) to 1.7 min (12 faces) on 16 vCPUs, summing to 3.2 min.", "r²SCAN+rVV10 relaxation in a fixed cell, 4 runs (cell with vacuum): from 16 s (8 atoms, 81 k-points, 5 steps) to 58 s (24 atoms, 36 k-points, 6 steps) on 16 vCPUs (AMD EPYC), summing to 2.3 min.", "r²SCAN+rVV10 single point, 7 runs: from 13 s (8 atoms, 1,014 k-points) to 37 s (24 atoms, 52 k-points, cell with vacuum) on 16 vCPUs (AMD EPYC), summing to 2.9 min.", "r²SCAN+rVV10 single point (8 atoms, 169 k-points, cell with vacuum): 20 s on 4 vCPUs (AMD EPYC).", "r²SCAN+rVV10 single point with band energies (16 atoms, 91 k-points, bands at 26 k-points, cell with vacuum): 36 s on 16 vCPUs (AMD EPYC).", "Together these used 2.4 vCPU-hours.", "These runs were for 4 cuts of its faces together."]}}